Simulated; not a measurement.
{"material": "amorphous SiO₂/largely crystalline HfO₂ with an oxide layer of 75% Ba and 25% Ge", "family": "dipole layers between amorphous silica and largely crystalline hafnia", "design": {"dopant": "Ba", "codopant": "Ge", "share": 25}, "added_cations_1e14_per_cm2": {"Ba": 5.44, "Ge": 1.81}, "method": "Learned potentials made this structure. NEP89 quenched the two films, and PET-MAD relaxed them, and then, with every mass set to 25 u, melted the middle of the stack at 5000 K, held it at 3200 K for 4.5 ps, cooled it to 1400 K in 9 ps and then to 100 K, and relaxed it. r²SCAN at 500 eV (PAW, Γ point, dipole correction) then relaxed it for up to 12 steps, towards 0.12 eV/Å. Atoms tagged 0 stayed where the potentials put them, and those tagged 2 moved as one body. The undoped stacks' and crystalline oxides' values were calculated beforehand in the DFT code, with the same PAW files. A threshold shift is the vacuum step of a blank, which is the same stack with a layer of HfO₂, less this stack's.", "check_against_measurements": "This method missed its check: for six elements, differences between mean shifts were 0.32 V off, where 0.25 was allowed and predicting no change gives 0.44. That supports a large change's direction, and not its size. The other quantities are unchecked. No measured shift was compared for Ba. No measured shift was compared for Ge.", "limits": "There is no silicon channel, gate metal or fixed charge, and the layer was put at the interface by hand. The potentials have no explicit long-range electrostatics. PET-MAD's energies favour large dipoles more than r²SCAN's do, so it probably exaggerates differences between layers. The slab's free faces can set its gap. The melt's height is fixed by an assumed volume for each oxide, which the added thickness mostly repeats.", "note": "This is one small glass. Its step scatters from glass to glass by 0.6 to 1.2 V, depending on the layer, so only the mean of many is a prediction. A state's shares are as the DFT code divides it among the atoms, and another division would give other shares.", "zero_of_the_shifts": "The blank only adds HfO₂ to HfO₂, which should shift nothing, yet its vacuum step lies 0.26 ± 0.05 V from that of the stack with no layer, for an unknown cause. So the zero of these shifts is unsure by about that much, and those from the blank were mostly more negative than the measured ones.", "threshold_shift_of_all_cells_V": {"mean": -1.152, "standard_error": 0.093, "cells": 126, "mean_from_the_stack_with_no_layer": -0.889}, "r2SCAN": {"vacuum_step_hafnia_less_silica_eV": -0.304, "slab_gap_eV": 3.949, "highest_filled_state_shares": {"O": 0.94, "Si": 0.0, "Hf": 0.05, "Ge": 0.0, "Ba": 0.0}, "lowest_empty_state_shares": {"O": 0.55, "Si": 0.04, "Hf": 0.16, "Ge": 0.05, "Ba": 0.2}, "threshold_shift_V": -1.157, "largest_force_left_eV_per_angstrom": 0.118, "dopants": {"Ba": {"effective_coordination_number": 5.91, "oxygen_bond_angstrom": 2.73, "share_of_its_oxygens_on_Si": 0.33, "share_of_its_oxygens_on_Hf": 0.83}, "Ge": {"effective_coordination_number": 3.97, "oxygen_bond_angstrom": 1.765, "share_of_its_oxygens_on_Si": 0.0, "share_of_its_oxygens_on_Hf": 1.0}}, "Si_O_Si_bridges": 43, "oxygens_on_one_Si": 10, "O_O_bonds": 0}, "structure_from_the_learned_potentials": {"cell_angstrom": [10.5, 10.5, 30.0], "elements": "O Si O O O O O O O O O O O Si Si Si O O Si Si O O O O Si Si O Si Si O Si O Si O O O O Si O Si Si O O O Si O O O O O Si O O O O O O O Si O Si O Si O O Si Si Si Si O O O Hf O O Hf Hf O O O O O O O O O O O O Hf O O O Hf O Hf O O O O O O Hf O Hf O O Hf Hf Hf O O Hf O O O Hf Hf O O O O Hf O Hf Hf O Hf O Hf O Hf O O Hf Hf O O O Hf O O O Hf O Ge O Ba Ba O O O Ba O Ge Ba O O Ba O O Ba", "tags": "011001110001000011001101111100011001001110000010100101100001111000110011111211222221112122211112112122211122112122221122112121221122211222111212111111111111111111", "positions_angstrom": [[9.02, 7.674, 6.288], [7.662, 8.136, 12.553], [3.428, 7.08, 14.921], [6.569, 7.898, 8.898], [5.704, 0.952, 7.939], [5.691, 8.17, 18.937], [7.088, 6.57, 12.765], [1.929, 9.827, 10.374], [7.184, 9.766, 6.35], [5.627, 4.313, 5.722], [6.888, 3.154, 7.606], [1.345, 3.4, 11.362], [9.786, 10.264, 6.247], [10.114, 6.482, 6.626], [3.222, 9.884, 6.568], [6.782, 3.162, 5.978], [10.147, 4.653, 12.803], [0.648, 6.905, 14.377], [4.653, 4.762, 6.987], [9.652, 3.538, 6.262], [5.678, 6.012, 10.633], [1.049, 6.058, 10.87], [3.261, 10.345, 8.12], [5.882, 2.669, 9.965], [5.934, 5.564, 12.183], [2.411, 6.285, 10.006], [3.274, 7.424, 10.768], [8.114, 2.67, 15.479], [9.175, 4.836, 8.884], [6.327, 1.685, 5.488], [5.993, 0.391, 6.416], [6.932, 10.229, 10.176], [3.045, 8.967, 11.248], [0.166, 2.249, 6.121], [3.303, 5.57, 6.563], [1.061, 0.03, 14.294], [5.41, 5.811, 7.953], [2.508, 6.942, 6.98], [4.388, 9.858, 10.948], [5.526, 2.741, 11.523], [7.688, 8.887, 9.597], [2.224, 7.022, 8.572], [3.272, 8.268, 6.488], [9.987, 6.098, 8.218], [8.67, 9.215, 6.778], [1.891, 0.118, 5.947], [8.259, 8.208, 10.982], [4.352, 3.371, 7.824], [5.855, 1.248, 12.128], [10.084, 5.055, 5.816], [0.534, 0.724, 6.65], [9.7, 4.294, 10.29], [1.067, 7.062, 6.268], [2.652, 8.922, 12.774], [6.373, 3.956, 12.183], [8.748, 9.251, 8.4], [8.274, 3.358, 5.406], [9.363, 3.619, 7.846], [5.638, 2.512, 8.413], [2.652, 1.88, 9.705], [5.872, 10.245, 11.411], [4.732, 5.597, 13.256], [0.319, 4.704, 11.385], [4.597, 10.316, 5.848], [0.81, 0.624, 8.28], [6.348, 6.304, 9.153], [2.752, 3.254, 10.575], [3.689, 5.531, 14.574], [2.168, 0.381, 9.169], [7.698, 5.417, 9.148], [6.335, 9.169, 12.528], [2.999, 4.738, 9.874], [4.22, 3.3, 17.228], [8.535, 8.567, 13.776], [8.44, 7.222, 17.313], [2.058, 0.888, 24.161], [1.682, 10.295, 20.599], [2.358, 4.716, 14.225], [3.807, 7.287, 24.593], [3.807, 10.094, 24.533], [7.306, 10.096, 24.541], [7.309, 2.037, 24.591], [3.808, 4.845, 24.538], [3.984, 6.133, 20.255], [7.231, 3.628, 20.977], [0.876, 8.358, 16.755], [9.048, 4.891, 22.585], [2.983, 8.033, 18.384], [9.056, 7.613, 22.777], [9.057, 0.891, 24.163], [5.556, 10.139, 22.58], [8.999, 9.341, 18.728], [9.43, 6.648, 19.647], [1.957, 8.36, 14.545], [0.29, 8.982, 20.904], [2.058, 6.139, 24.165], [8.59, 4.004, 18.693], [5.694, 4.1, 18.536], [9.046, 10.14, 22.579], [3.275, 9.655, 15.719], [7.305, 4.847, 24.547], [5.556, 4.891, 22.584], [5.559, 0.89, 24.165], [4.449, 4.813, 15.838], [7.706, 7.771, 19.217], [3.23, 2.025, 15.814], [3.807, 2.035, 24.591], [0.308, 3.476, 23.065], [9.012, 10.389, 20.38], [2.226, 4.763, 20.262], [2.055, 4.887, 22.583], [7.706, 1.217, 19.562], [3.809, 8.725, 23.062], [2.058, 2.36, 22.774], [5.558, 7.612, 22.78], [2.055, 10.136, 22.578], [0.011, 6.8, 17.842], [8.885, 4.901, 20.433], [0.305, 10.095, 24.531], [0.308, 7.287, 24.591], [3.902, 3.601, 20.971], [7.522, 9.007, 20.897], [0.308, 8.724, 23.061], [0.622, 2.69, 14.909], [7.308, 3.48, 23.068], [7.209, 2.602, 18.193], [7.309, 7.289, 24.594], [3.808, 3.476, 23.065], [2.781, 0.261, 19.027], [5.585, 4.758, 20.457], [0.309, 2.036, 24.59], [9.056, 6.141, 24.168], [5.56, 2.363, 22.779], [7.068, 6.122, 20.303], [0.415, 4.902, 14.698], [5.558, 6.14, 24.169], [9.058, 2.364, 22.777], [0.306, 4.845, 24.536], [3.641, 8.923, 20.909], [2.351, 9.626, 17.409], [1.359, 6.031, 19.114], [2.057, 7.61, 22.776], [0.226, 1.048, 20.268], [7.307, 8.73, 23.065], [5.354, 1.651, 17.738], [1.629, 1.337, 15.368], [3.943, 3.023, 11.663], [9.228, 9.757, 16.035], [7.067, 5.812, 15.673], [8.636, 1.901, 16.87], [8.864, 4.03, 15.032], [2.803, 3.707, 18.534], [5.269, 0.503, 20.176], [8.002, 1.474, 14.395], [4.125, 7.778, 19.627], [0.335, 2.819, 18.107], [6.65, 3.157, 16.07], [1.011, 0.649, 16.892], [5.325, 0.662, 15.035], [0.327, 4.013, 20.787], [0.21, 5.264, 16.681], [9.942, 1.646, 12.79]]}, "structure_after_r2SCAN": {"cell_angstrom": [10.5, 10.5, 30.0], "elements": "O Si O O O O O O O O O O O Si Si Si O O Si Si O O O O Si Si O Si Si O Si O Si O O O O Si O Si Si O O O Si O O O O O Si O O O O O O O Si O Si O Si O O Si Si Si Si O O O Hf O O Hf Hf O O O O O O O O O O O O Hf O O O Hf O Hf O O O O O O Hf O Hf O O Hf Hf Hf O O Hf O O O Hf Hf O O O O Hf O Hf Hf O Hf O Hf O Hf O O Hf Hf O O O Hf O O O Hf O Ge O Ba Ba O O O Ba O Ge Ba O O Ba O O Ba", "tags": "011001110001000011001101111100011001001110000010100101100001111000110011111211222221112122211112112122211122112122221122112121221122211222111212111111111111111111", "positions_angstrom": [[9.02, 7.674, 6.288], [7.692, 8.157, 12.545], [3.586, 7.274, 14.865], [6.569, 7.898, 8.898], [5.704, 0.952, 7.939], [6.007, 8.53, 18.913], [7.171, 6.578, 12.724], [1.933, 9.816, 10.35], [7.184, 9.766, 6.35], [5.627, 4.313, 5.722], [6.888, 3.154, 7.606], [1.374, 3.466, 11.343], [9.786, 10.264, 6.247], [10.114, 6.482, 6.626], [3.222, 9.884, 6.568], [6.782, 3.162, 5.978], [10.235, 4.772, 12.811], [0.765, 7.126, 14.381], [4.653, 4.762, 6.987], [9.652, 3.538, 6.262], [5.69, 6.016, 10.622], [1.088, 6.113, 10.848], [3.261, 10.345, 8.12], [5.893, 2.678, 9.958], [5.994, 5.59, 12.168], [2.458, 6.314, 10.01], [3.327, 7.461, 10.75], [8.284, 2.953, 15.467], [9.175, 4.836, 8.884], [6.327, 1.685, 5.488], [5.993, 0.391, 6.416], [6.947, 10.247, 10.154], [3.086, 9.005, 11.223], [0.166, 2.249, 6.121], [3.303, 5.57, 6.563], [1.271, 0.262, 14.296], [5.41, 5.811, 7.953], [2.508, 6.942, 6.98], [4.411, 9.909, 10.895], [5.547, 2.757, 11.522], [7.688, 8.892, 9.599], [2.224, 7.022, 8.572], [3.272, 8.268, 6.488], [9.987, 6.098, 8.218], [8.67, 9.215, 6.778], [1.891, 0.118, 5.947], [8.292, 8.227, 10.971], [4.352, 3.371, 7.824], [5.891, 1.264, 12.116], [10.084, 5.055, 5.816], [0.534, 0.724, 6.65], [9.728, 4.339, 10.294], [1.067, 7.062, 6.268], [2.703, 9.022, 12.741], [6.397, 3.972, 12.169], [8.748, 9.251, 8.4], [8.274, 3.358, 5.406], [9.363, 3.619, 7.846], [5.638, 2.512, 8.413], [2.638, 1.888, 9.706], [5.892, 10.264, 11.394], [4.786, 5.684, 13.206], [0.353, 4.776, 11.376], [4.597, 10.316, 5.848], [0.81, 0.624, 8.28], [6.348, 6.304, 9.153], [2.775, 3.28, 10.56], [3.816, 5.707, 14.561], [2.168, 0.381, 9.169], [7.698, 5.417, 9.148], [6.348, 9.16, 12.477], [3.04, 4.762, 9.859], [4.474, 3.57, 17.243], [8.515, 8.61, 13.8], [8.702, 7.553, 17.283], [2.367, 1.265, 24.137], [1.986, 10.67, 20.581], [2.476, 4.904, 14.232], [4.116, 7.664, 24.568], [4.116, 10.471, 24.509], [7.615, 10.473, 24.517], [7.618, 2.414, 24.567], [4.117, 5.222, 24.514], [4.287, 6.484, 20.219], [7.526, 3.981, 20.946], [1.128, 8.6, 16.703], [9.357, 5.268, 22.561], [3.346, 8.328, 18.277], [9.366, 7.99, 22.753], [9.366, 1.268, 24.139], [5.865, 10.516, 22.555], [9.305, 9.7, 18.701], [9.731, 6.974, 19.608], [2.109, 8.546, 14.57], [0.607, 9.353, 20.863], [2.367, 6.516, 24.141], [8.883, 4.331, 18.666], [5.956, 4.414, 18.513], [9.356, 10.517, 22.555], [3.488, 9.901, 15.678], [7.615, 5.224, 24.522], [5.866, 5.268, 22.56], [5.868, 1.267, 24.14], [4.616, 5.05, 15.823], [8.019, 8.114, 19.207], [3.419, 2.281, 15.855], [4.117, 2.412, 24.567], [0.618, 3.853, 23.041], [9.322, 10.741, 20.362], [2.521, 5.107, 20.227], [2.364, 5.264, 22.558], [8.006, 1.563, 19.56], [4.119, 9.102, 23.038], [2.368, 2.737, 22.749], [5.867, 7.989, 22.755], [2.364, 10.513, 22.554], [0.282, 7.046, 17.8], [9.179, 5.234, 20.408], [0.615, 10.472, 24.506], [0.618, 7.664, 24.567], [4.206, 3.966, 20.948], [7.836, 9.364, 20.87], [0.617, 9.101, 23.037], [0.779, 2.904, 14.901], [7.617, 3.858, 23.044], [7.485, 2.935, 18.205], [7.618, 7.666, 24.569], [4.118, 3.853, 23.041], [3.054, 0.547, 18.962], [5.881, 5.112, 20.44], [0.619, 2.413, 24.566], [9.366, 6.518, 24.144], [5.869, 2.74, 22.755], [7.373, 6.465, 20.267], [0.54, 5.13, 14.698], [5.868, 6.517, 24.145], [9.367, 2.741, 22.753], [0.616, 5.222, 24.512], [3.939, 9.258, 20.867], [2.58, 9.895, 17.375], [1.676, 6.368, 19.048], [2.367, 7.987, 22.751], [0.523, 1.417, 20.262], [7.616, 9.106, 23.041], [5.622, 1.935, 17.751], [1.826, 1.585, 15.37], [3.959, 3.028, 11.646], [9.415, 9.994, 16.045], [7.242, 6.13, 15.708], [8.833, 2.187, 16.843], [9.032, 4.328, 15.073], [3.056, 3.989, 18.534], [5.579, 0.793, 20.147], [8.165, 1.76, 14.382], [4.428, 8.123, 19.58], [0.603, 3.093, 18.09], [6.829, 3.452, 16.058], [1.194, 0.887, 16.88], [5.546, 0.909, 15.137], [0.626, 4.379, 20.754], [0.452, 5.48, 16.682], [10.151, 1.776, 12.82]]}, "run_times": ["melt and quench of 2 cells with the learned potential PET-MAD, 64 runs (162 atoms): 2,371 to 5,927 s each on 4 vCPUs (AMD EPYC, Intel Xeon).", "r²SCAN relaxation, 126 runs (162 atoms): 121 to 983 s each on 16 vCPUs (AMD EPYC, Intel Xeon).", "HSE06 single point, 4 runs (162 atoms): 377 to 1,024 s each on 16 vCPUs (AMD EPYC, Intel Xeon).", "r²SCAN relaxation (162 atoms): 635 s on 16 vCPUs (AMD EPYC)."]}